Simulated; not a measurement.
{"formula": "K3Na2SnP3", "space_group": "Cmce", "property": "point defect", "of": {"defect": "C on P's site", "site": ["P", "8f", 0, 0.2043, 0.407]}, "method": {"name": "r²SCAN+rVV10 supercell at one k-point, searched from several starting structures in PBEsol, corrected for its size, and set against HSE06's band edges", "program": "VASP 6.6.1, with our DFT code for the band edges and the permittivity, and pydefect 0.10.1 for the correction", "known_error": "Twenty-four acceptors' levels were 0.26 eV from measured ones on average, and mostly too deep; formation energies were 0.5 eV off for Schottky and Frenkel pairs, nearly all in halides, and a like calculation of neutral oxygen vacancies was 0.8 eV off."}, "notes": ["Charges from +3 to −1 were calculated, in a supercell of 72 atoms whose images lie 10.5 Å apart. There, at one mean-value k-point, away from Γ, VASP relaxed 20 defect structures with PBEsol, and then, with r²SCAN+rVV10, the best at each charge that the defect held. A relaxation stops, often at its first step in the second functional, once it is predicted to gain under 4 meV more in the first or 8 meV in the second, and that gain is counted. One that runs out of steps may have up to 50 meV left. The size correction (after Kumagai and Oba) uses a static permittivity of 8.6 to 13.2 by axis. Of two sites it is on the one that is lowest at a charge of −1, by 0.81 eV in PBEsol. Its other charges were started only there, and on another site its levels may differ.", "The remaining notes are on the crystal's structure and ground state.", "The gap in r²SCAN+rVV10 is typically 20 to 30% too narrow, by our tests."], "caution": "Some of these results are doubtful; see the notes after them.", "structure": {"cell": {"a": 19.827, "b": 6.617, "c": 14.904}, "sites": [["K", "8f", 0, 0.2359, 0.1802], ["K", "16g", 0.1673, 0.228, 0.8239], ["Na", "8d", 0.0808, 0, 0], ["Na", "8d", 0.2446, 0, 0], ["Sn", "8d", 0.4114, 0, 0], ["P", "8f", 0, 0.2043, 0.407], ["P", "16g", 0.1583, 0.2205, 0.604]], "relaxed_in": "r²SCAN+rVV10", "starting_structure": "a calculated one from the Materials Project"}, "values": {"host_band_gap_eV": 1.82, "stable_charges": [2, 1, 0, -1], "transition_levels": [{"charges": "+2/+1", "above_valence_band_eV": 0.04, "below_conduction_band_eV": 1.79}, {"charges": "+1/0", "above_valence_band_eV": 0.49, "below_conduction_band_eV": 1.34}, {"charges": "0/-1", "above_valence_band_eV": 1.22, "below_conduction_band_eV": 0.61}], "formation_energy_with_fermi_level_at_valence_band_top_eV": {"+3": 2.87, "+2": 2.51, "+1": 2.54, "0": 3.03, "-1": 4.25}, "formation_energy_with_fermi_level_in_mid_gap_eV": 3.03, "growth_for_these_energies": {"favours_the_defect": "most", "chemical_potentials_from_elements_at_0_K_eV": {"C": -0.03, "P": -1.11}, "in_equilibrium_with": ["solid KC₈ from the Materials Project", "solid KSn from the Materials Project", "solid Na₃P from the Materials Project", "solid K₂NaP (structure by analogy)"]}, "unpaired_electrons": {"+2": 1, "+1": 0, "0": 1, "-1": 0}, "capture_of_a_carrier": {"charge_before": -1, "captures": "hole", "zero_phonon_line_eV": 1.22, "relaxation_energy_eV": 0.38, "mean_phonon_energy_meV": 29, "huang_rhys_factor": 13.5, "classical_barrier_to_nonradiative_capture_eV": 0.45, "emission_peak_if_radiative_eV": 0.83, "emission_width_at_300_K_eV": 0.35}}, "ground_state": {"method": "r²SCAN+rVV10", "program": "our DFT code", "energy_above_hull_meV_per_atom": 0, "magnetic_order": "none"}, "notes_on_the_results": {"notes": ["Aligned by the mean electrostatic potential, HSE06's valence-band top lies 0.27 eV below r²SCAN+rVV10's, and its conduction-band bottom 0.10 eV above r²SCAN+rVV10's, whose gap is 1.45 eV with the supercell's settings. These values leave out spin–orbit coupling, which hardly changes the ground state's gap. Unless it is said below, a deep level stays put while those edges move, so its depth changes by that edge's shift.", "At a charge of −1, it has 2 Sn at 2.21 Å, 2 Na at 2.60 Å and 4 K at 3.35 to 3.74 Å, where P had 2 Sn at 2.61 Å, 2 Na at 2.88 Å and 4 K at 3.36 to 3.57 Å, and lies 0.4 Å off the site. At a charge of 0, with one unpaired electron and 74% of the atoms' spin on one C, it has 2 Sn at 2.25 Å, 2 Na at 2.63 Å and 1 K at 3.50 Å, where P had 2 Sn at 2.61 Å, 2 Na at 2.88 Å and 4 K at 3.36 to 3.57 Å (of which 3 K are now 3.73 to 3.84 Å away), and lies 0.5 Å off the site. At a charge of +1, it has 1 P at 1.67 Å, 2 Sn at 2.26 Å and 1 K at 3.50 Å, where P had 2 Sn at 2.61 Å, 2 Na at 2.88 Å and 4 K at 3.36 to 3.57 Å (of which 3 K are now 5.65 to 5.94 Å away and 2 Na are now 4.61 Å away), and lies 3.0 Å off the site, and one P atom has moved 0.8 Å away from the defect's site. At a charge of +2, with one unpaired electron and 81% of the atoms' spin on four P, two Sn and one C, it has 1 P at 1.68 Å, 2 Sn at 2.23 Å and 1 K at 3.48 Å, where P had 2 Sn at 2.61 Å, 2 Na at 2.88 Å and 4 K at 3.36 to 3.57 Å (of which 3 K are now 5.55 to 5.85 Å away and 2 Na are now 4.47 to 4.51 Å away), and lies 2.9 Å off the site.", "At a charge of −1 the defect can capture a hole from the valence-band top, which frees 1.22 eV. The atoms then move, by 2.5 amu^½ Å in mass-weighted distance, and give 0.38 eV to phonons, so the emission peaks at 0.83 eV. Of that relaxation, 0.14 eV is the correction for the cell's size, mostly for the ions' polarisation beyond it. The motion and its forces are only those within the cell. By the forces that set off that motion, the phonons' mean energy is 29 meV, and so the Huang–Rhys factor is 13. That makes the band 0.25 eV wide at half its height in the cold, and 0.35 eV at 300 K. The two states' parabolas cross 0.45 eV up, which is the classical barrier to capture without light. Any error in HSE06's gap passes into these energies. Stiff modes rule the phonons' mean energy, so the Huang–Rhys factor is a lower bound. In our tests in GaN, this method's emission peaks were 0.15 to 0.9 eV too low.", "That near the valence-band top, and at so high a charge, (+2/+1) may not lie in the gap at all, given the error of the correction for the cell's size.", "At a charge of +3, where it isn't stable, the last carriers may be the band's own, which only so small a cell holds near the defect. The level (+2/+1) lies inside r²SCAN's own valence band, and would leave the gap if it moved with that edge to HSE06's. At a charge of +1 and +2 it has moved so far that it is really an interstitial beside a vacancy. Only the nearest neighbours are listed, so longer bonds may be left out."]}, "run_times": {"this_property": ["Our DFT code, r²SCAN single point (36 atoms, 12 k-points): 25 s on 4 vCPUs (AMD EPYC).", "Our DFT code, r²SCAN single point (36 atoms, 48 k-points): 17 s on 16 vCPUs (AMD EPYC).", "Our DFT code, r²SCAN single point with band energies, 3 runs (36 atoms): from 10 s (24 k-points, bands at 4 k-points) to 27 s (12 k-points, bands at 59 k-points) on 16 vCPUs (AMD EPYC), summing to 57 s.", "Our DFT code, HSE06 single point with band energies (36 atoms, 6 k-points, bands at 2 k-points): 2.8 min on 32 vCPUs (Intel Xeon).", "Our DFT code, r²SCAN DFPT Γ-point phonons, permittivity and Born charges with their ground state (36 atoms, 16 k-points, further k-points of its own for the field's response): 3.0 min on 16 vCPUs (AMD EPYC).", "pydefect, finite-size charge corrections, 22 runs: 1 to 4 s each on 4 vCPUs, summing to 49 s.", "Its runs, timed or not, include those on the perfect crystal, and any on an element, but not those behind its hull of competing phases."]}}